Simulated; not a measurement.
{"material": "amorphous Zr₉₁Ta₉ oxide", "family": "optical oxide films and glasses", "design": {"base": "Zr", "second": "Ta", "second_percent": 9, "third": null, "third_percent": 0, "fourth": null, "fourth_percent": 0}, "nominal_atomic_percent": {"O": 67.16, "Ta": 2.96, "Zr": 29.89}, "method": "One cell of this glass, which learned potentials quenched from the melt and DFT then relaxed. One cell's values scatter about the glass's. Springs kept the hot anions from pairing. So fast a quench leaves more disorder than a real glass has, and the composition may really crystallise or unmix. VASP then calculated the cells in r²SCAN+rVV10 at one k-point, without spin. A cell counts as relaxed if no force is over 0.15 eV/Å. A learned potential proposes how the ions follow a strain or a field, and directions in which it slides are pinned. That can leave one cell's modulus a fifth too high. The moduli are Voigt's averages, an upper bound. Neighbours are counted within 1.32 times the cation's usual distance to its three nearest anions, and their means are over the cations. The mean bond length averages each kind of bond's median. The formation energy is from the elements' crystals and molecules, whose runs had their own cutoff and k-meshes, with no correction. The electrons' responses are plain r²SCAN's. The spectrum is of independent electrons on a finer mesh, with the empty bands raised by HSE06's shift. Tauc's line is fitted where α is 30,000 to 200,000 per cm, and no gap is given where it ends well below the cells' lowest transitions. The index is at 633 nm, from ε∞ in a finite field, with that spectrum's dispersion.", "check_against_measurements": {"summary": "Against measurements on dense films and bulk glasses of oxides and oxynitrides, this method's mean error, and its root-mean-square error in a change, were: density 1% low and 5% (45 cases); Young's modulus 18% low and 21% (29 cases); index 1% high and 3% (34 cases); dielectric constant κ 3% low and 37% (76 cases); Tauc gap 13% low and 23% (31 cases, and 1 with no value). Over amorphous materials of all sorts, they were 1% high and 2% for 50 bond lengths, and 1% high and 13% for 53 coordination numbers. No formation energy or thermal conductivity was compared.", "properties": {"density": {"bar": "met", "least_change_taken_as_resolved": "12%"}, "Young's modulus": {"bar": "missed, with an error in a change of 21% (23% among films), against a bar of 11% and 64% for predicting no change", "least_change_taken_as_resolved": "26%"}, "refractive index": {"bar": "missed, with an error in a change of 4.1% among films, against a bar of 3.5% and 19% for predicting no change", "least_change_taken_as_resolved": "7%"}, "dielectric constant κ": {"bar": "missed, with an error in a change of 37% (45% among films), against a bar of 15% and 90% for predicting no change", "least_change_taken_as_resolved": "57%"}, "Tauc gap": {"bar": "missed, with an error in a change of 23%, against a bar of 9% and 39% for predicting no change", "least_change_taken_as_resolved": "26%"}, "mean bond length": {"bar": "missed, with an error in a change of 2.7% among films, against a bar of 2% and 22% for predicting no change", "least_change_taken_as_resolved": "4%"}, "mean coordination number": {"bar": "missed, with an error in a change of 13% (15% among films), against a bar of 10% and 69% for predicting no change", "least_change_taken_as_resolved": "17%"}}}, "known_limit": "In the comparison with measurements, five of nine films with much La or Zr had a calculated κ of 1.6 to 1.8 times the measured one, though two of LaLuO₃ had a third too little. So a rise in κ that comes from adding either may not be real.", "atoms_in_the_cell": {"O": 68, "Ta": 4, "Zr": 29}, "density_g_per_cm3": 5.898, "youngs_modulus_gpa": 138.362, "mean_coordination": 6.455, "mean_bond_length_angstrom": 2.119, "formation_energy_ev_per_atom": -3.597, "static_dielectric_constant": 22.614, "refractive_index": 2.194, "tauc_gap_ev": 5.106, "bulk_modulus_gpa": 135.862, "shear_modulus_gpa": 52.005, "electronic_dielectric_constant": 4.643, "hse06_gap_between_levels_at_gamma_ev": 5.034, "failures": [], "structure_from_the_learned_potential": {"cubic_cell_side_angstrom": 10.799, "positions_angstrom": {"O": [[3.321, 7.565, 2.84], [3.805, 9.67, 8.268], [3.045, 1.589, 6.285], [0.984, 5.714, 9.994], [8.597, 7.307, 1.442], [2.733, 8.08, 10.072], [2.189, 4.886, 2.895], [0.174, 0.646, 3.711], [4.433, 6.275, 8.076], [8.255, 0.015, 8.154], [5.686, 1.487, 8.627], [10.209, 5.727, 3.522], [5.153, 4.317, 0.898], [5.451, 9.566, 0.746], [2.803, 9.948, 2.495], [9.955, 9.386, 2.1], [3.04, 1.065, 9.1], [1.967, 10.01, 5.36], [8.426, 1.634, 9.934], [6.552, 9.18, 9.059], [5.475, 1.591, 3.314], [10.789, 0.088, 9.349], [1.35, 10.001, 0.507], [2.962, 6.144, 0.854], [1.262, 8.811, 7.797], [10.295, 5.205, 6.342], [0.504, 7.098, 1.601], [8.199, 9.9, 5.458], [4.1, 7.972, 6.22], [7.597, 4.009, 0.343], [5.188, 3.839, 9.195], [10.074, 4.742, 0.92], [2.736, 3.917, 10.378], [8.151, 9.776, 0.195], [8.224, 2.024, 1.925], [9.639, 5.641, 8.766], [4.827, 9.955, 4.111], [10.226, 0.851, 1.161], [9.351, 8.148, 7.18], [5.287, 6.723, 10.358], [10.571, 0.349, 6.517], [4.882, 6.268, 4.496], [0.858, 2.748, 1.349], [5.04, 4.043, 3.397], [7.179, 4.917, 8.33], [6.881, 7.486, 7.039], [2.075, 6.752, 5.201], [7.635, 5.002, 5.756], [2.523, 1.798, 3.758], [10.784, 3.181, 4.579], [10.739, 8.335, 4.421], [8.137, 7.384, 4.09], [10.436, 3.061, 9.457], [10.438, 8.3, 10.126], [5.808, 1.507, 0.547], [6.077, 6.65, 2.148], [8.343, 2.715, 6.989], [2.229, 5.272, 7.763], [4.98, 4.116, 6.295], [7.192, 10.372, 2.929], [8.226, 1.565, 4.503], [3.359, 1.357, 1.176], [7.681, 4.173, 3.364], [0.489, 2.66, 7.133], [5.896, 10.001, 6.659], [5.632, 1.707, 5.953], [2.648, 4.118, 5.32], [7.711, 6.637, 10.098]], "Ta": [[7.766, 9.295, 7.156], [6.389, 5.085, 10.144], [9.757, 7.514, 3.05], [10.066, 9.932, 0.132]], "Zr": [[1.132, 1.549, 5.388], [4.174, 5.689, 2.467], [3.246, 8.712, 4.542], [0.233, 9.232, 6.195], [9.527, 2.802, 0.51], [6.338, 3.265, 7.452], [0.43, 4.483, 8.14], [3.052, 5.948, 9.596], [6.537, 0.166, 4.767], [4.128, 2.74, 4.769], [5.105, 8.151, 7.979], [6.923, 0.297, 9.988], [4.034, 2.365, 10.303], [6.822, 5.924, 4.042], [6.736, 7.943, 0.633], [1.492, 0.917, 2.119], [9.03, 0.405, 2.896], [8.834, 3.407, 5.008], [3.665, 5.813, 6.202], [2.177, 8.161, 1.271], [1.979, 9.87, 9.242], [8.538, 6.154, 7.202], [4.721, 0.026, 2.123], [9.782, 1.546, 8.156], [6.419, 3.078, 2.046], [9.766, 6.472, 10.663], [1.335, 4.67, 1.07], [4.348, 0.587, 7.392], [0.982, 5.139, 4.622]]}}, "structure_relaxed_by_dft": {"cubic_cell_side_angstrom": 10.786, "positions_angstrom": {"O": [[3.331, 7.564, 2.807], [3.82, 9.685, 8.281], [3.061, 1.593, 6.253], [0.955, 5.714, 9.981], [8.578, 7.309, 1.458], [2.729, 8.071, 10.046], [2.224, 4.872, 2.897], [0.18, 0.626, 3.729], [4.431, 6.253, 8.087], [8.273, 10.779, 8.147], [5.728, 1.487, 8.6], [10.268, 5.686, 3.449], [5.126, 4.284, 0.897], [5.426, 9.542, 0.735], [2.798, 9.94, 2.499], [9.95, 9.36, 2.091], [3.056, 1.098, 9.08], [1.994, 9.989, 5.356], [8.464, 1.578, 9.956], [6.567, 9.168, 9.029], [5.458, 1.612, 3.308], [0.027, 0.112, 9.341], [1.355, 9.998, 0.502], [2.93, 6.148, 0.848], [1.26, 8.802, 7.797], [10.225, 5.153, 6.293], [0.497, 7.078, 1.584], [8.178, 9.888, 5.417], [4.08, 7.971, 6.254], [7.579, 3.976, 0.344], [5.182, 3.833, 9.169], [10.033, 4.755, 0.894], [2.716, 3.925, 10.368], [8.135, 9.757, 0.212], [8.24, 2.014, 1.942], [9.615, 5.698, 8.717], [4.832, 9.937, 4.095], [10.24, 0.838, 1.186], [9.33, 8.134, 7.113], [5.263, 6.705, 10.38], [10.575, 0.344, 6.515], [4.809, 6.309, 4.486], [0.841, 2.768, 1.362], [5.133, 4.101, 3.432], [7.178, 4.927, 8.339], [6.855, 7.476, 7.029], [2.044, 6.769, 5.192], [7.526, 4.893, 5.796], [2.527, 1.821, 3.743], [10.783, 3.163, 4.546], [10.708, 8.332, 4.399], [8.166, 7.229, 4.141], [10.405, 3.083, 9.439], [10.436, 8.313, 10.106], [5.812, 1.49, 0.56], [6.08, 6.628, 2.168], [8.347, 2.685, 7.0], [2.182, 5.316, 7.744], [4.938, 4.134, 6.294], [7.16, 10.362, 2.901], [8.221, 1.554, 4.501], [3.351, 1.358, 1.17], [7.717, 4.154, 3.367], [0.489, 2.679, 7.11], [5.891, 10.008, 6.64], [5.635, 1.739, 5.934], [2.638, 4.117, 5.318], [7.689, 6.612, 10.125]], "Ta": [[7.752, 9.282, 7.133], [6.373, 5.074, 10.143], [9.746, 7.473, 3.039], [10.042, 9.949, 0.119]], "Zr": [[1.137, 1.559, 5.382], [4.15, 5.688, 2.449], [3.272, 8.678, 4.536], [0.263, 9.216, 6.173], [9.536, 2.797, 0.525], [6.345, 3.296, 7.415], [0.398, 4.492, 8.131], [3.026, 5.948, 9.584], [6.52, 0.177, 4.764], [4.133, 2.756, 4.754], [5.088, 8.14, 7.998], [6.918, 0.293, 9.96], [4.028, 2.39, 10.311], [6.746, 5.844, 4.069], [6.718, 7.925, 0.67], [1.5, 0.919, 2.125], [9.027, 0.377, 2.912], [8.84, 3.387, 5.011], [3.641, 5.816, 6.217], [2.167, 8.169, 1.262], [1.986, 9.878, 9.232], [8.504, 6.145, 7.145], [4.729, 0.027, 2.112], [9.781, 1.537, 8.137], [6.441, 3.065, 2.047], [9.752, 6.486, 10.63], [1.304, 4.699, 1.089], [4.353, 0.609, 7.385], [0.985, 5.117, 4.628]]}}, "run_times": ["melt and quench on the learned potential PET-MAD-S 1.6 (with VASP's single points, to correct its pressure), 6 runs (97 to 101 atoms): 7,078 to 13,055 s each on 4 vCPUs (AMD EPYC).", "r²SCAN+rVV10 relaxation in VASP, 6 runs (97 to 101 atoms): 347 to 801 s each on 16 vCPUs (AMD EPYC).", "r²SCAN response to a field in VASP, 4 runs (97 to 101 atoms): 1,523 to 2,778 s each on 16 vCPUs (AMD EPYC, Intel Xeon).", "r²SCAN+rVV10 force constants in VASP, 4 runs (97 to 101 atoms): 489 to 729 s each on 16 vCPUs (AMD EPYC, Intel Xeon).", "r²SCAN+rVV10 elastic constants in VASP, 6 runs (97 to 101 atoms): 647 to 1,115 s each on 16 vCPUs (AMD EPYC, Intel Xeon).", "HSE06 levels in VASP, 4 runs (97 to 101 atoms): 182 to 257 s each on 16 vCPUs (AMD EPYC, Intel Xeon).", "r²SCAN optical spectrum in VASP, 4 runs (97 to 101 atoms): 558 to 719 s each on 16 vCPUs (AMD EPYC, Intel Xeon)."]}